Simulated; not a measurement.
{"formula": "SrRu4Sb12", "space_group": "Im-3", "property": "surface energy and work function", "of": {"face": "(2 1 1)", "terminations": ["Sb, with SrRu2 at 0.10 Å beneath it as cut", "Sb, with Sb at 0.11 Å and Sb at 0.70 Å beneath it as cut"]}, "method": {"name": "r²SCAN on a slab", "program": "dft", "known_error": "In our r²SCAN tests, work functions were 0.2 eV too low on average and up to 0.7 (37 faces of 16 crystals), and five elements' mean surface energies within 21% of measurement; compounds' are untested."}, "notes": ["The surface stress is rough: in our test on one face of a metal, it went from 0.8 to 1.9 N/m with the mesh and the thickness.", "The slab's two sides differ, so its energy and stress are their means, and any pair of numbers is in the order of the terminations.", "The slab is bare and stoichiometric. A learned potential (PET-OMat) chose its cut and starting positions, from which r²SCAN relaxed it, with its middle held. A reconstruction may have been missed, and no other thickness was tried.", "The values leave out spin–orbit coupling."], "structure": {"cell": {"a": 9.355}, "sites": [["Sr", "2a", 0, 0, 0], ["Ru", "8c", 0.25, 0.25, 0.25], ["Sb", "24g", 0, 0.1586, 0.3433]], "relaxed_in": "r²SCAN", "starting_structure": "a calculated one from the Materials Project", "slab": {"atoms": 51, "thickness_A": 11.5, "surface_cell": {"a": 8.1, "b": 13.23, "gamma": 90.0}}}, "values": {"mean_surface_energy_J_per_m2": 1.07, "work_function_eV": [3.95, 4.73], "mean_tensile_surface_stress_averaged_over_directions_N_per_m": 0.3, "outer_atoms_move_out_from_slab_middle_A": [{"Sb": -0.2}, {"Sb": -0.15}]}, "ground_state": {"method": "r²SCAN", "program": "dft", "energy_above_hull_meV_per_atom": 0, "magnetic_order": "none"}, "notes_on_the_results": {"notes": ["The cut breaks 7.5 Ru–Sb (2.64 Å), 4.7 Sr–Sb (3.54 Å) and 3.7 Sb–Sb (2.93 to 2.97 Å) bonds per nm², for the two new faces together.", "Another cut of this face gives 1.08 J/m², as the mean of its two sides."]}, "run_times": {"this_property": ["The learned potential PET-OMat, first guess at the structure, which DFT may not use (17 atoms): 7 s on 4 vCPUs (Intel Xeon).", "The learned potential PET-OMat, screening and relaxations of candidate slabs, 3 runs (at most 112 atoms): from 2.1 min (1 face) to 4.6 min (8 faces) on 16 vCPUs (AMD EPYC), summing to 8.9 min.", "r²SCAN relaxation in a fixed cell, 5 runs (cell with vacuum): from 72 s (34 atoms, 25 k-points, 6 steps) to 5.0 min (68 atoms, 15 k-points, 6 steps) on 16 vCPUs (AMD EPYC), summing to 14 min.", "r²SCAN single point, 9 runs: from 56 s (17 atoms, 490 k-points) to 4.5 min (68 atoms, 28 k-points, cell with vacuum) on 16 vCPUs (AMD EPYC), summing to 20 min.", "Together these used 12 vCPU-hours.", "These runs were for 5 cuts of its faces together."]}}